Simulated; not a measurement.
{"formula": "InN", "space_group": "P6_3mc", "property": "a dopant's or impurity's charge states, levels and formation energy", "of": {"defect": "interstitial K"}, "series": ["Guests between the atoms in InN (P6_3mc)", "K between the atoms in different crystals"], "results": {"r²SCAN": {"method": {"name": "r²SCAN supercell at one k-point, searched from several starting structures in PBEsol, corrected for its size, and set against HSE06's band edges, with the energies of the states that are stable or nearly so from a larger supercell of 140 atoms at four k-points", "program": "VASP 6.6.1 for the supercells and the alignment of the band edges, and our DFT code for the host's permittivities, gap in HSE06 and competing phases, with our own scripts for the search, the relaxations and the size correction", "known_error": "As it's run here, against 10 measured levels of interstitials (all in Si or Ge), this method was 0.08 eV off on average, or 7% of the gap (18% at worst), where guessing mid-gap is 27% off. Any that it didn't find in the gap (2) count as at its edge. That passed our mark. For impurities of all sorts it missed our pass mark in Ge, since it lacked over a fifth of the levels and it often mistook the change from one guest to another: 29 levels were 24% of the gap off on average, and mostly too high. The tests of the method as it's run here weren't blind: the calculation, and our rules for which values count, were refined after results on those cases had been seen, though nothing was fitted to them. Formation energies were checked only for 8 interstitial 3d metals in Si, and were 0.43 eV (16%) from measured ones on average, and mostly too low.", "formation_energies": "They are VASP's, all lowered by 0.03 eV, which is our DFT code's difference from it on single points at a charge of +1, each with its own elements. That is because VASP's PAW files here are lighter."}, "values": {"host_band_gap_in_HSE06_eV": 0.68, "stable_charges": [1, 0], "transition_levels": [{"charges": "+1/0", "rests_on": "a hydrogen-like model with r²SCAN's band mass", "above_valence_band_eV": 0.67, "below_conduction_band_eV": 0.01, "kind": "shallow donor"}], "formation_energy_with_fermi_level_at_valence_band_top_eV": {"+1": 3.77, "0": 4.45}, "formation_energy_with_fermi_level_in_mid_gap_eV": 4.11, "growth_for_these_energies": {"chemical_potentials_from_elements_at_0_K_eV": {"K": -1.32}, "in_equilibrium_with": ["elemental In", "solid KIn₇ (structure by analogy)"]}}, "bader_charges": {"method": "Bader's partition of r²SCAN's density in our DFT code, on VASP's structures and spins, in units of e. They are usually much smaller than formal charges.", "by_the_cell's_charge": {"+1": {"guest": 0.61, "nearest_neighbours": [{"element": "In", "count": 6, "mean_charge": 1.51, "in_the_perfect_crystal": 1.55}, {"element": "N", "count": 6, "mean_charge": -1.54, "in_the_perfect_crystal": -1.55}]}}}, "second_code": {"method": "Our DFT code repeated the stable states in r²SCAN as single points on VASP's structures and spins, with its own PAW files and its own energies of the elements. It then searched each for a lower electronic state, with the spin free and the atoms held. The structures, the band edges, any change in a larger supercell and any hydrogen-like estimate are taken from the first calculation, so those aren't checked.", "formation_energy_from_the_elements_in_mid_gap": {"VASP_eV": 2.82, "dft_eV": 2.79, "difference_as_percent": -0.9}, "search_by_charge": {"+1": "It found no state more than 0.05 eV lower."}}}, "HSE06": {"method": {"name": "HSE06 supercell at one k-point, with the atoms relaxed from where r²SCAN left them after a search in PBEsol, and corrected for its size, with r²SCAN's changes of energy in a larger supercell of 140 atoms at four k-points", "program": "Our DFT code, after the semilocal runs in VASP 6.6.1, with our own scripts for the search, the relaxations and the size correction", "known_error": "As it's run here, against 9 measured levels of interstitials (all in Si or Ge), this method was 0.13 eV off on average, or 12% of the gap (28% at worst), where guessing mid-gap is 26% off. Any that it didn't find in the gap (2) count as at its edge. That missed our pass mark, since it lacked over a fifth of the levels. It gave no value for 1 more. For impurities of all sorts it missed our pass mark in Ge, since it lacked over a fifth of the levels and it often mistook the change from one guest to another: 30 levels were 24% of the gap off on average, and mostly too high. The tests of the method as it's run here weren't blind: the calculation, and our rules for which values count, were refined after results on those cases had been seen, though nothing was fitted to them."}, "values": {"host_band_gap_eV": 0.68, "stable_charges": [1, 0], "transition_levels": [{"charges": "+1/0", "rests_on": "a hydrogen-like model with r²SCAN's band mass", "above_valence_band_eV": 0.68, "below_conduction_band_eV": 0.0, "kind": "shallow donor"}]}}, "DD-RSH-CAM": {"method": {"name": "DD-RSH-CAM supercell at one k-point, with the atoms relaxed from where r²SCAN left them after a search in PBEsol, and corrected for its size, with r²SCAN's changes of energy in a larger supercell of 140 atoms at four k-points", "program": "Our DFT code, after the semilocal runs in VASP 6.6.1, with our own scripts for the search, the relaxations and the size correction", "known_error": "As it's run here, against 9 measured levels of interstitials (all in Si or Ge), this method was 0.23 eV off on average, or 20% of the gap (54% at worst), and mostly too high, where guessing mid-gap is 26% off. Any that it didn't find in the gap (2) count as at its edge. That missed our pass mark, since it lacked over a fifth of the levels. It gave no value for 1 more. For impurities of all sorts it missed our pass mark in Ge, since it lacked over a fifth of the levels and it often mistook the change from one guest to another: 30 levels were 23% of the gap off on average, and mostly too high. The tests of the method as it's run here weren't blind: the calculation, and our rules for which values count, were refined after results on those cases had been seen, though nothing was fitted to them."}, "values": {"host_band_gap_eV": 0.68, "stable_charges": [1, 0], "transition_levels": [{"charges": "+1/0", "rests_on": "a hydrogen-like model with r²SCAN's band mass", "above_valence_band_eV": 0.68, "below_conduction_band_eV": 0.0, "kind": "shallow donor"}]}}}, "agreement": "The functionals r²SCAN, HSE06 and DD-RSH-CAM agree that this defect can turn positive (a donor level), and that it is stable at a charge of +1 and 0. A level counts here however deep it is, and needn't dope the crystal. The one level that can be compared is (+1/0): r²SCAN, HSE06 and DD-RSH-CAM make it shallow by the same hydrogen-like model, and differ by 1% of the gap. These results aren't independent: the hybrids start from r²SCAN's structures and spins, or from each other's, and try no other charge, and r²SCAN takes HSE06's band edges.", "formation_energy_from_the_elements_in_mid_gap": {"about": "The guest comes from its element at 0 K, and any atom that it replaces returns to its own, so no compound limits their chemical potentials. The Fermi level is in the middle of HSE06's gap, and each method has its own lowest charge there. The elements have r²SCAN's structures and magnetic orders in each method, but for weak moments and moves worth under 0.05 eV, and any change that r²SCAN found in a larger supercell is added in each. Unless it's noted otherwise, the r²SCAN and rev-vdW-DF2 values are VASP's, shifted by our DFT code's difference from it on single points in r²SCAN. The HSE06 value comes from the same code and supercells as its levels, with no dispersion forces. The rev-vdW-DF2 value comes from single points in VASP on r²SCAN's structures and spins, at each charge within 0.5 eV of the lowest in r²SCAN. HSE06's and rev-vdW-DF2's formation energies haven't been checked against measurements.", "r²SCAN": {"program": "VASP, shifted towards our DFT code", "charge": 1, "energy_eV": 2.79}, "HSE06": {"program": "our DFT code", "charge": 1, "energy_eV": 3.12, "by_charge_with_fermi_level_at_valence_band_top_eV": {"+1": 2.78}}, "rev-vdW-DF2": {"program": "VASP, shifted towards our DFT code", "charge": 1, "energy_eV": 2.64}, "agreement": {"on_the_sign": "they agree", "spread_eV": 0.48, "spread_as_percent_of_the_mean_size": 17}}, "explaining_quantities": {"about": "These are for the first supercell, and the charges that came out stable, except those whose energy is only an estimate. Each functional relaxes from the last one's structure, and stops once it's predicted to gain under 8 meV more (16 in r²SCAN, after its first step), so distances may be a few hundredths of an Å off its own minimum, or still the last one's. One k-point can split bonds that should be equal, by as much as 6% for a soft centre in a narrow gap, and so a splitting of that size doesn't show a real distortion. A guest's move off its site may be false too. Orbitals are Kohn–Sham ones at the supercell's one k-point, which misses the band edges, and count from that functional's own valence-band top with no correction for the cell's charge, so they aren't transition levels. The nearest atoms needn't all be bonded.", "host_band_edges_on_r²SCAN's_structure_with_the_mean_potentials_aligned": {"r²SCAN": {"valence_band_top_eV": 0.0, "conduction_band_bottom_eV": 0.08}, "HSE06": {"valence_band_top_eV": -0.49, "conduction_band_bottom_eV": 0.19}}, "host_static_permittivity_in_HSE06_principal_values": [12.0, 12.0, 13.5], "r²SCAN": {"moments_and_shares": "within VASP's atomic spheres", "by_charge": {"+1": {"nearest_atoms_Å": {"N": [2.39, 2.39, 2.39, 2.66, 2.66, 2.66], "In": [2.57, 2.57, 2.57, 2.85, 2.86, 2.86]}, "largest_move_of_a_host_atom_Å": 0.27, "the_cell's_moment_μB": 0, "highest_filled_orbital": {"eV": -0.16, "percent_on_the_guest": 0}, "lowest_empty_orbital": {"eV": 1.33, "percent_on_the_guest": 1}}}}, "HSE06": {"moments_and_shares": "Hirshfeld's and Voronoi's, in our DFT code", "by_charge": {"+1": {"nearest_atoms_Å": {"N": [2.38, 2.38, 2.38, 2.67, 2.67, 2.67], "In": [2.57, 2.57, 2.58, 2.85, 2.85, 2.85]}, "largest_move_of_a_host_atom_Å": 0.27, "the_cell's_moment_μB": 0, "highest_filled_orbital": {"eV": -0.22, "percent_on_the_guest": 0}, "lowest_empty_orbital": {"eV": 1.93, "percent_on_the_guest": 0}}}}, "DD-RSH-CAM": {"moments_and_shares": "Hirshfeld's and Voronoi's, in our DFT code", "by_charge": {"+1": {"nearest_atoms_Å": {"N": [2.37, 2.38, 2.38, 2.67, 2.67, 2.67], "In": [2.57, 2.57, 2.57, 2.85, 2.85, 2.85]}, "largest_move_of_a_host_atom_Å": 0.27, "the_cell's_moment_μB": 0, "highest_filled_orbital": {"eV": -0.24, "percent_on_the_guest": 0}, "lowest_empty_orbital": {"eV": 2.1, "percent_on_the_guest": 0}}}}}, "structure": {"host": {"relaxed_in": "r²SCAN", "relaxed_by": "our DFT code", "cell": {"a": 3.547, "c": 5.722}, "sites": [["In", "2b", "1/3", "2/3", 0], ["N", "2b", "1/3", "2/3", 0.3794]], "starting_structure": "a measured one from the Crystallography Open Database"}, "defect_in_r²SCAN": {"supercell_vectors_Å": [[10.642, 0.0, 0.0], [5.321, 9.217, 0.0], [0.0, 0.0, 11.444]], "the_16_nearest_atoms_from_the_guest_by_charge_Å": {"+1": [["N", 0.0, 2.11, 1.12], ["N", -1.83, -1.06, 1.12], ["N", 1.83, -1.06, 1.12], ["In", -1.97, -1.14, -1.19], ["In", 0.0, 2.28, -1.18], ["In", 1.97, -1.14, -1.18], ["N", -1.76, 1.01, -1.72], ["N", 1.76, 1.02, -1.72], ["N", 0.0, -2.03, -1.72], ["In", 1.85, 1.06, 1.9], ["In", -1.85, 1.07, 1.9], ["In", 0.0, -2.14, 1.9], ["In", -3.54, 2.05, -1.05], ["In", 0.0, -4.09, -1.05], ["In", 3.55, 2.05, -1.05], ["N", 3.57, 2.06, 1.12]]}}}, "notes": {"on all the methods": ["Charges from +1 to −1 were calculated, in a supercell of 72 atoms whose images lie 10.6 Å apart. There, at one mean-value k-point, away from Γ, VASP relaxed 33 defect structures with PBEsol, and then, with r²SCAN, the best at each charge that the defect held. A relaxation stops, often at its first step in the second functional, once it is predicted to gain under 4 meV more in the first or 8 meV in the second (16 after its first step), and that gain is counted. One that runs out of steps may have up to 50 meV left. The size correction (after Kumagai and Oba) uses a static permittivity of 12.0 to 13.5 by axis, from our DFT code's perturbation theory with HSE06. That permittivity may not be converged. Of the structures in PBEsol, 24 began from random places, at a charge of +1. An earlier best structure at each such charge was also relaxed further in PBEsol, towards a tolerance of 0.2 meV. Where PBEsol left other forms near the best there, the lowest few were relaxed in r²SCAN too. That stage found no clearly lower state that is counted. Since the first supercell's size can decide between close structures, one more of them, at a charge of +1, was relaxed in r²SCAN in a larger one too. No clearly lower state came of that.", "Only its likeliest places and some random ones were calculated, so a lower one may have been missed.", "A guest that takes a host atom's site, and leaves that atom between the others, can count as this defect too, but the search often misses such forms. The values aren't compared with those of the two as separate defects, which may cost less.", "With so narrow a gap in r²SCAN the bands are far from parabolic, so the band mass is rough, and so is a shallow level's depth.", "Only the nearest neighbours are listed, so longer bonds may be left out.", "Every value leaves out spin–orbit coupling.", "The host was relaxed with its symmetry kept. On a coarser k-mesh that both codes took, VASP's gap with the supercell's PAW files differs from our DFT code's in HSE06 by −0.010 eV (−1.4%), and in DD-RSH-CAM by +0.002 eV (+0.3%).", "DD-RSH-CAM's share of exact exchange comes from the electronic permittivity in HSE06, since r²SCAN nearly closes the gap, and wasn't made self-consistent. Fitted to the screening in the random-phase approximation on r²SCAN's bands, its inverse range is 1.35 Å⁻¹.", "The search can still miss a lower structure. In 91 settled defects of a random sample, twelve further random starting structures at each charge that they held lowered the least energy at some Fermi level by over 0.1 eV in 11, in r²SCAN's first supercell. The median of those falls was 0.4 eV (17% of the gap), and the largest 1.9 eV. Counting unstable charges too, 27 of 424 states fell by over 0.1 eV. This record's search had one more round than was tested there, and how often that still misses a structure wasn't measured.", "To scale any error here, 0.1 eV is 15% of this crystal's gap in HSE06. The tests and other runs of ours that the methods' notes cite mostly used earlier builds of the programs."], "on r²SCAN": ["Aligned by the mean electrostatic potential, HSE06's valence-band top lies 0.49 eV below r²SCAN's, and its conduction-band bottom 0.11 eV above r²SCAN's, whose gap is 0.08 eV with the supercell's settings. Unless it is said below, a deep level stays put while those edges move, so its depth changes by that edge's shift.", "With r²SCAN, VASP also relaxed the states that are stable or nearly so in a larger supercell, of 140 atoms whose images lie 13.6 Å apart, and corrected them likewise. That changed their energies by −0.14 eV at +1. In that cell they and the perfect crystal were last relaxed with four k-points in place of one, which by itself changed their energies by up to 0.01 eV. The results include those changes, while the structures are the first cell's. Any other charge takes the change of the nearest one that was repeated. Counting from the valence-band top, the first cell alone gave (+1/0) shallow, under 0.01 eV from the conduction-band bottom by a hydrogen-like model. A still larger cell might move the formation energy by up to as much again, either way.", "The level (+1/0) is shallow: no deeper state of its electron was found by a search that began in PBEsol, and a hydrogen-like model with a calculated band mass of 0.062 free-electron masses binds it by under 0.01 eV.", "At a charge of +1, it has 6 N at 2.39 to 2.66 Å and 6 In at 2.57 to 2.86 Å.", "By these energies the crystal can't form from N₂ at 1000 K and 1 bar (−1.03 eV for N), so the growth that needs the least of that gas is taken, whether or not it is the best. From its element at 0 K, whatever else that would form, it costs 1.32 eV less.", "The chemical potentials rest on energies at 0 K in r²SCAN, by our DFT code, of the elements, the host and any competing phases, each relaxed within its symmetry and searched for lower magnetic states in small cells. Those phases were picked from lists of known and predicted crystals by earlier calculations and learned potentials' estimates, so one may have been missed. Unmeasured cells that seem to be only the host with a little of the guest weren't counted.", "The potentials depend on a compound of which our lists have no measured structure. If it isn't really so stable, the defect would usually cost less."], "on HSE06": ["Our DFT code then relaxed the perfect cell and two of the defect's structures in HSE06, on the same lattice. The perfect cell's atoms hardly moved. The valence-band top and the gap of 0.68 eV are HSE06's by our DFT code for the crystal's own cell, whose atoms were relaxed likewise, but on a k-mesh and with its symmetry kept. That hardly changed the gap.", "At each structure's end our DFT code searched for a lower electronic state, with the net spin free. The atoms were held in that search, so it can miss a state that is lower only once they have moved. For the states that count it found none more than 0.03 eV lower.", "With r²SCAN, VASP also relaxed the states that are stable or nearly so in a larger supercell, of 140 atoms whose images lie 13.6 Å apart, and corrected them likewise. That changed their energies by −0.14 eV at +1. In that cell they and the perfect crystal were last relaxed with four k-points in place of one, which by itself changed their energies by up to 0.01 eV. HSE06 wasn't run in that cell, and its energies at those charges are given the same changes. Any other charge takes the change of the nearest one that was repeated.", "As the Fermi level rises through the gap, the defect's charge goes from +1 to 0. (+1/0) is shallow: no deeper state of its electron was found, and a hydrogen-like model with a calculated band mass of 0.062 free-electron masses binds it by under 0.01 eV. No negative state was found to be stable in the gap.", "Counting from the valence-band top, the study from r²SCAN's energies, in the same gap, has (+1/0) shallow, under 0.01 eV from the conduction-band bottom by a hydrogen-like model.", "At a charge of +1, it has 6 N at 2.38 to 2.67 Å and 6 In at 2.57 to 2.85 Å.", "In HSE06 some of the charge is in a band at a charge of 0, so that state is left out.", "The defect's own relaxation in HSE06 gained 0.00 eV at +1.", "These further numbers aren't settled. A state at a charge of 0 isn't counted, since some of the charge is in a band. If it is counted, then by HSE06's own states, at +1 and 0, (+1/0) lies 1.03 eV inside the conduction band. The energy of so spread an electron depends on the cell. At its one k-point, the perfect crystal's lowest empty level lies 1.30 eV above the conduction-band bottom, and the electron gains up to 0.12 eV by exchange with itself.", "A shallow level's depth isn't the hybrid's own, since the model takes the mass and permittivity that the study in r²SCAN used."], "on DD-RSH-CAM": ["Our DFT code then relaxed the perfect cell and two of the defect's structures in DD-RSH-CAM, on the same lattice. The perfect cell's atoms hardly moved. The valence-band top and the gap of 0.68 eV are DD-RSH-CAM's by our DFT code for the crystal's own cell, whose atoms were relaxed likewise, but on a k-mesh and with its symmetry kept. That hardly changed the gap. DD-RSH-CAM's share of exact exchange falls from 100% at short range to 14% at long range, which is the inverse of the crystal's electronic permittivity, and is half way between at 0.4 Å.", "At each structure's end our DFT code searched for a lower electronic state, with the net spin free. The atoms were held in that search, so it can miss a state that is lower only once they have moved. For the states that count it found none more than 0.03 eV lower.", "With r²SCAN, VASP also relaxed the states that are stable or nearly so in a larger supercell, of 140 atoms whose images lie 13.6 Å apart, and corrected them likewise. That changed their energies by −0.14 eV at +1. In that cell they and the perfect crystal were last relaxed with four k-points in place of one, which by itself changed their energies by up to 0.01 eV. DD-RSH-CAM wasn't run in that cell, and its energies at those charges are given the same changes. Any other charge takes the change of the nearest one that was repeated.", "As the Fermi level rises through the gap, the defect's charge goes from +1 to 0. (+1/0) is shallow: no deeper state of its electron was found, and a hydrogen-like model with a calculated band mass of 0.062 free-electron masses binds it by under 0.01 eV. No negative state was found to be stable in the gap.", "Counting from the valence-band top, the study from r²SCAN's energies, in HSE06's gap of 0.7 eV, has (+1/0) shallow, under 0.01 eV from the conduction-band bottom by a hydrogen-like model.", "At a charge of +1, it has 6 N at 2.37 to 2.67 Å and 6 In at 2.57 to 2.85 Å.", "In DD-RSH-CAM some of the charge is in a band at a charge of 0, so that state is left out.", "The defect's own relaxation in DD-RSH-CAM gained 0.00 eV at +1.", "These further numbers aren't settled. A state at a charge of 0 isn't counted, since some of the charge is in a band. If it is counted, then by DD-RSH-CAM's own states, at +1 and 0, (+1/0) lies 1.06 eV inside the conduction band. The energy of so spread an electron depends on the cell. At its one k-point, the perfect crystal's lowest empty level lies 1.47 eV above the conduction-band bottom, and the electron gains up to 0.24 eV by exchange with itself.", "A shallow level's depth isn't the hybrid's own, since the model takes the mass and permittivity that the study in r²SCAN used."]}, "run_times": ["HSE06 single point, with a search for lower states, in our DFT code (72 atoms): 283 s on 8 vCPUs (AMD EPYC).", "HSE06 relaxation, with a search for lower states, in our DFT code, 3 runs (72 to 73 atoms): 118 to 606 s each on 8 vCPUs (AMD EPYC).", "HSE06 band edges of the host in our DFT code (4 atoms): 7 s on 16 vCPUs (AMD EPYC).", "HSE06 relaxation of the host's own cell in our DFT code (4 atoms): 11 s on 8 vCPUs (AMD EPYC).", "DD-RSH-CAM single point, with a search for lower states, in our DFT code (72 atoms): 389 s on 8 vCPUs (AMD EPYC).", "DD-RSH-CAM relaxation, with a search for lower states, in our DFT code, 3 runs (72 to 73 atoms): 257 to 1,660 s each on 8 vCPUs (AMD EPYC, Intel Xeon).", "DD-RSH-CAM band edges of the host in our DFT code, 2 runs (4 atoms): 10 to 19 s each on 16 vCPUs (AMD EPYC, Intel Xeon).", "DD-RSH-CAM relaxation of the host's own cell in our DFT code (4 atoms): 12 s on 8 vCPUs (AMD EPYC).", "HSE06 single point of a reference in our DFT code (1 atoms): 30 s on 8 vCPUs (AMD EPYC).", "r²SCAN single point, with a search for lower states, in our DFT code, 2 runs (72 to 73 atoms): 39 to 131 s each on 8 vCPUs (AMD EPYC, Intel Xeon).", "r²SCAN single point of a reference in our DFT code (1 atoms): 5 s on 8 vCPUs (AMD EPYC)."]}